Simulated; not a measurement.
{"formula": "Y6BiAs3P2", "space_group": "C2/m", "property": "electric field gradients and quadrupole couplings", "method": {"name": "r²SCAN+rVV10", "program": "dft", "known_error": "In our tests on 74 crystals, 83 quadrupole couplings of various elements lay typically 10% from the measured ones, and within 25% four times in five, though small ones can be far off."}, "notes": ["The gradients are for atoms at rest. Vzz is the tensor's principal value of largest size. A coupling is the size of eQVzz/h, for the isotope's tabulated quadrupole moment Q (Stone, IAEA, INDC(NDS)-0833, 2021, and for Bi arXiv:2503.19488). A site's number counts its element's sites in the structure's order. The gradients are calculated with harder PAW data than usual, which can change the gradients at elements other than Bi by about a tenth.", "Spin–orbit coupling is left out, which can move the gradients at and beside Bi. In our tests it moved some heavy elements' by next to nothing, and Bi's in Bi₂Se₃ by over half."], "caution": "Some of these results are doubtful; see the notes after them.", "values": {"sites": {"Y1": {"Vzz_1e21_V_per_m2": -0.12, "asymmetry": 0.16}, "Y2": {"Vzz_1e21_V_per_m2": -1.63, "asymmetry": 0.08}, "Y3": {"Vzz_1e21_V_per_m2": 1.28, "asymmetry": 0.03}, "Bi": {"Vzz_1e21_V_per_m2": 5.33, "asymmetry": 0.75, "Vzz_axis": "along b", "isotope": "209Bi", "quadrupole_coupling_size_MHz": 54.4, "highest_NQR_line_MHz": 8.65}, "As1": {"Vzz_1e21_V_per_m2": 2.96, "asymmetry": 0.51, "isotope": "75As", "quadrupole_coupling_size_MHz": 22.3, "highest_NQR_line_MHz": 11.6}, "As2": {"Vzz_1e21_V_per_m2": -1.73, "asymmetry": 0.22, "isotope": "75As", "quadrupole_coupling_size_MHz": 13.0, "highest_NQR_line_MHz": 6.55}, "P": {"Vzz_1e21_V_per_m2": -0.31, "asymmetry": 0.28}}}, "structure": {"cell": {"a": 17.982, "b": 4.119, "c": 8.293, "beta": 103.09}, "sites": [["Y", "4i", 0.1695, 0, 0.5803], ["Y", "4i", 0.1738, 0, 0.0929], ["Y", "4i", 0.4969, 0, 0.7324], ["Bi", "2a", 0, 0, 0], ["As", "2c", 0, 0, 0.5], ["As", "4i", 0.3353, 0, 0.1686], ["P", "4i", 0.3318, 0, 0.6637]], "relaxed_in": "r²SCAN+rVV10", "starting_structure": "a calculated one from the Alexandria database"}, "ground_state": {"method": "r²SCAN+rVV10", "program": "dft", "energy_above_hull_meV_per_atom": 41, "magnetic_order": "none"}, "notes_on_the_results": {"notes": ["At Bi, a coarser mesh of k-points changes the gradient by 5%.", "By Löwdin's projections, Bi's p orbital along the axis of Vzz holds 1.28 electrons, and the two across it 1.31 each on average. These counts move charge from anions to cations, so they compare only between sites with like neighbours, and to about 0.03 electron. In our tests an imbalance of under 0.2 electron followed the gradient poorly.", "At Y1, Y2, Y3, As1, As2 and P, a coarser mesh of k-points may change the gradient by up to a quarter, or by 0.04 × 10²¹ V/m² where it is small."]}, "run_times": {"this_property": ["r²SCAN+rVV10 single point with electric field gradients, 2 runs (12 atoms, 800 eV cutoff): 34 s (288 k-points) and 54 s (648 k-points) on 16 vCPUs (AMD EPYC).", "r²SCAN+rVV10 single point (12 atoms, 288 k-points): 18 s on 16 vCPUs (AMD EPYC).", "Together these used 28 vCPU-minutes."]}}